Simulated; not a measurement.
{"formula": "CmTlPo2", "space_group": "R-3m", "property": "refractive index and optical absorption", "method": {"name": "r²SCAN+rVV10 by independent particles, moved to HSE06's gap, without excitons, local fields, phonons or spin–orbit coupling", "program": "dft", "known_error": "In our test on PbTe, whose gap spin–orbit coupling nearly closes, this method falsely made it a solar cell of 28% efficiency."}, "notes": ["Spin–orbit coupling, which is left out, may change the gap and this spectrum.", "The onsets share the error of HSE06's gap. We have no test on such magnets, and in our tests on four magnetic dioxides of actinides HSE06 missed the measured gap by 0.3 eV on average.", "The remaining notes are on the crystal's structure and ground state.", "Nearly all the compounds of Cm and Po from which the hull is built are copies of like elements' compounds, so a missing competing phase is likelier than usual.", "The ground state's two gaps alone don't show whether spin–orbit coupling has inverted the bands.", "Without spin–orbit coupling, the gap in r²SCAN+rVV10 of a compound of Pb, Bi or Po can be far wider than the real one, as it is in PbTe and Bi₂Te₃.", "With spin–orbit coupling a gap in r²SCAN+rVV10 is usually too narrow, unless the bands are inverted, so it needn't be nearer the real one than the gap without.", "r²SCAN+rVV10 can choose the wrong magnetic order, or give one to a crystal that really has none."], "caution": "Some of these results are doubtful; see the notes after them.", "values": {"refractive_index_at_long_wavelengths": 3.34, "electronic_permittivity": 11.2, "refractive_index_at_589_nm": 4.16, "refractive_index_at_589_nm_by_polarisation": {"across c": 4.18, "along c": 4.12}, "birefringence_at_long_wavelengths": 0.05, "birefringence_at_589_nm": 0.529, "abbe_number": null, "onset_of_direct_absorption_at_1_per_μm_eV": 1.61, "onset_above_band_gap_eV": 0.7, "onset_of_direct_absorption_at_10_per_μm_eV": 2.0, "direct_absorption_at_589_nm_per_μm": 8.9, "efficiency_of_an_ideal_solar_cell_0.5_μm_thick_by_direct_absorption_percent": 15.6}, "structure": {"cell": {"a": 4.575, "c": 24.656}, "sites": [["Cm", "3a", 0, 0, 0], ["Tl", "3b", 0, 0, 0.5], ["Po", "6c", 0, 0, 0.2587]], "relaxed_in": "r²SCAN+rVV10", "starting_structure": "a guess, made by putting other elements into another crystal's structure, with its cell estimated from like compounds, by learned potentials and a fit to DFT's volumes"}, "ground_state": {"method": "r²SCAN+rVV10", "program": "dft", "energy_above_hull_meV_per_atom": 0, "magnetic_order": "antiferromagnetic"}, "notes_on_the_results": {"notes": ["Spin–orbit coupling takes much of r²SCAN+rVV10's gap, so this spectrum, which lacks it, may be far from the real one.", "Every transition is moved up by 0.05 eV, which makes the least direct gap 0.91 eV, as in HSE06. That is also its band gap.", "The transition across r²SCAN+rVV10's least direct gap is weak: its Kane energy 2|p|²/m is 0.02 eV, as a mean over polarisations (0.00 across c and 0.05 along c). The first transition at that point whose mean Kane energy is 1 eV or more lies 0.57 eV higher.", "Direct absorption that is under 1 per μm, but can still matter in a thick piece, begins at the least direct gap of 0.91 eV.", "Some polarisation reaches 1 per μm at 1.60 eV, and at 1.72 eV all of them do, a spread of 0.12 eV. By axis, it is first reached at 1.61 eV across c and 1.72 eV along c.", "Up to 8 eV, the mean ε₂, smoothed by 0.1 eV, has peaks of 21 at 3.8 eV and 3.3 at 7.3 eV.", "Light of 589 nm lies above the direct gap, so the index there is the real part of a complex one, which we haven't tested and which can change fast with the wavelength. The mean index rises by 0.5069 from 656 to 486 nm, for an Abbe number of 6.2, which doesn't count, since the crystal absorbs at or near those wavelengths.", "Sunlight (AM1.5G) offers 52.1 mA/cm² above the band gap of 0.91 eV, of which a film 500 nm thick on a mirror, with no reflection at its front, absorbs 27.8. With only the radiative loss of a perfect absorber with that gap, a film's efficiency would be 15.6%.", "In a magnet one shift for all transitions is crude, and those within an ion's own shell, which colour many such crystals, are missing. With Cm, Tl and Po, spin–orbit coupling could lower the edge by anything from almost nothing to about 1.2 eV, and no value from this spectrum is corrected for that. If p, d or f levels of Cm, Tl and Po form a band edge, spin–orbit coupling mixes them, which can brighten a weak or forbidden transition, though not one that parity forbids, and can shrink the spread between polarisations. r²SCAN+rVV10 misplaces the f levels of Cm, so the transitions from or to them are unreliable.", "The order of its spins splits polarisations that the given structure makes alike, so the spread of the onsets is unsure, and the birefringence may owe something to that order."]}, "run_times": {"this_property": ["HSE06 single point with band energies (8 atoms, 30 k-points, bands at 8 k-points, spin-polarised): 6.5 min on 16 vCPUs (Intel Xeon).", "PBEsol+U single point (8 atoms, 10 k-points, spin-polarised): 18 s on 4 vCPUs (Intel Xeon).", "HSE06 single point (8 atoms, 30 k-points, spin-polarised): 2.5 min on 16 vCPUs (Intel Xeon).", "r²SCAN+rVV10 single point with independent-particle optics, 2 runs (8 atoms, 128 k-points, spin-polarised): 36 s (1 k-point for the optics, 39 empty bands) and 21 min (75 empty bands, k·p interpolation between the k-points) on 16 vCPUs (Intel Xeon).", "Together these used 8.3 vCPU-hours."]}}